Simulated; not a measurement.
{"formula": "C14H6K2O18Tb2", "space_group": "P-1", "property": "point defect", "of": {"defect": "C vacancy", "site": ["C", "2i", 0.466, 0.6594, 0.964]}, "method": {"name": "r²SCAN+rVV10 supercell at one k-point, searched from several starting structures in PBEsol, corrected for its size, and set against HSE06's band edges", "program": "VASP 6.6.1, with our DFT code for the band edges and the permittivity, and pydefect 0.10.1 for the correction"}, "notes": ["A real Tb ion may take a hole itself, and turn tetravalent, so a state or level that has holes on other atoms may not be real.", "The remaining notes are on the crystal's structure and ground state.", "Tb is calculated as trivalent, with its 4f electrons held in the core, so their moment and levels are left out. Its PAW file is pslibrary's, regenerated with an added f projector that was set by agreement with VASP.", "Tb's filled 4f level can really lie above the anions' bands, and narrow the gap greatly.", "The gap in r²SCAN+rVV10 is usually too narrow, unless a real 4f level lies inside it."], "caution": "Some of these results are doubtful; see the notes after them.", "values": {"host_band_gap_eV": 4.53, "stable_charges": [1, 0], "further_charges_may_be_stable": true, "transition_levels": [{"charges": "+1/0", "above_valence_band_eV": 0.99, "below_conduction_band_eV": 3.54}], "formation_energy_with_fermi_level_at_valence_band_top_eV": {"+2": 1.31, "+1": 0.55, "0": 1.54}, "formation_energy_with_fermi_level_in_mid_gap_eV": 1.54, "growth_for_these_energies": {"chemical_potentials_from_elements_at_0_K_eV": {"C": 0.0}, "in_equilibrium_with": ["the phases into which the crystal would decompose, in its place", "elemental C", "solid CO₂ from the Materials Project", "solid H₂O from the Materials Project"]}, "unpaired_electrons": {"+1": 1, "0": 0}, "capture_of_a_carrier": {"charge_before": 1, "captures": "electron", "zero_phonon_line_eV": 3.54, "relaxation_energy_eV": 0.77, "mean_phonon_energy_meV": 116, "huang_rhys_factor": null, "classical_barrier_to_nonradiative_capture_eV": 2.5, "emission_peak_if_radiative_eV": 2.77, "emission_width_at_300_K_eV": 0.71}}, "structure": {"cell": {"a": 6.619, "b": 7.488, "c": 10.797, "alpha": 100.44, "beta": 103.08, "gamma": 106.99}, "sites": [["K", "2i", 0.1317, 0.3765, 0.3966], ["Tb", "2i", 0.1313, 0.8463, 0.2467], ["H", "2i", 0.1344, 0.1754, 0.1102], ["H", "2i", 0.363, 0.2307, 0.2249], ["H", "2i", 0.4399, 0.7848, 0.9357], ["C", "2i", 0.0315, 0.4375, 0.045], ["C", "2i", 0.2964, 0.4799, 0.7259], ["C", "2i", 0.3682, 0.1316, 0.8067], ["C", "2i", 0.4004, 0.4858, 0.8671], ["C", "2i", 0.4346, 0.3246, 0.9042], ["C", "2i", 0.466, 0.6594, 0.964], ["C", "2i", 0.484, 0.0995, 0.5085], ["O", "2i", 0.0078, 0.2667, 0.9883], ["O", "2i", 0.1009, 0.5146, 0.1662], ["O", "2i", 0.1116, 0.3472, 0.6625], ["O", "2i", 0.1649, 0.0363, 0.7561], ["O", "2i", 0.2089, 0.1383, 0.1853], ["O", "2i", 0.3065, 0.1017, 0.4378], ["O", "2i", 0.3635, 0.759, 0.4089], ["O", "2i", 0.392, 0.6088, 0.6789], ["O", "2i", 0.4797, 0.9259, 0.2138]], "relaxed_in": "r²SCAN+rVV10", "starting_structure": "a measured one from the Crystallography Open Database"}, "ground_state": {"method": "r²SCAN+rVV10", "program": "our DFT code", "energy_above_hull_meV_per_atom": 98, "magnetic_order_without_4f_moments": "none"}, "notes_on_the_results": {"notes": ["Charges from +2 to −2 were calculated, in a supercell of 126 atoms whose images lie 11.3 Å apart. There, at one mean-value k-point, away from Γ, VASP relaxed 15 defect structures with PBEsol, and then, with r²SCAN+rVV10, the best at each charge that the defect held. A relaxation stops, often at its first step in the second functional, once it is predicted to gain under 4 meV more in the first or 8 meV in the second, and that gain is counted. One that runs out of steps may have up to 50 meV left. The size correction (after Kumagai and Oba) uses a static permittivity of 4.5 to 9.1 by axis. Of three sites it is on the one that is lowest at a charge of 0, by 1.49 and 1.71 eV in PBEsol. Its other charges were started only there, and on another site its levels may differ. Of the seven sites that C has, only three were calculated.", "Aligned by the mean electrostatic potential, HSE06's valence-band top lies 0.59 eV below r²SCAN+rVV10's, and its conduction-band bottom 0.48 eV above r²SCAN+rVV10's, whose gap is 3.46 eV with the supercell's settings. The 4f electrons of Tb are held in the core, so any band edge, level or trapping that they would bring is left out. Unless it is said below, a deep level stays put while those edges move, so its depth changes by that edge's shift.", "At a charge of 0, one H atom nearby moves 2.5 Å, into the empty site, and then has 1 C at 1.11 Å, and 3 atoms have between them formed 1 C–H bond of 1.11 Å and 1 C–C bond of 1.52 Å. At a charge of +1, with one unpaired electron and 53% of the atoms' spin on two C, one H atom nearby moves 2.5 Å, into the empty site, and then has 1 C at 1.11 Å, and 3 atoms have between them formed 1 C–H bond of 1.11 Å and 1 C–C bond of 1.50 Å. At a charge of −2, one H atom nearby moves 1.3 Å, into the empty site, and then has 1 C at 1.09 Å.", "At a charge of +2 it or the atoms near it can rearrange, but the best such structure that was found misses being stable by 0.76 eV where it comes nearest: one H atom nearby moves 1.2 Å, into the empty site, and then has 1 C at 1.09 Å.", "By these energies the crystal can't form from H₂ and O₂ at 1000 K and 1 bar (−0.71 eV for H and −1.10 eV for O), so, of the growths that its competing phases allow, the one that needs the least of those gases is taken, whether or not it is the best. The competing phases have Tb only as trivalent, so a real phase with another valence could raise the defect's least cost. These energies put the crystal 98 meV per atom above its competing phases of other formulas, so it is taken as level with them, which narrows the chemical potentials' range or fixes them.", "At a charge of +1 the defect can capture an electron from the conduction-band bottom, which frees 3.54 eV. The atoms then move, by 2.3 amu^½ Å in mass-weighted distance, and give 0.77 eV to phonons, so the emission peaks at 2.77 eV. Of that relaxation, 0.35 eV is the correction for the cell's size, mostly for the ions' polarisation beyond it. The motion and its forces are only those within the cell. By the forces that set off that motion, the phonons' mean energy is 116 meV, and so the Huang–Rhys factor is 6.6. That makes the band 0.70 eV wide at half its height in the cold, and 0.71 eV at 300 K. The two states' parabolas cross 2.5 eV up, which is the classical barrier to capture without light. Any error in HSE06's gap passes into these energies. Stiff modes rule the phonons' mean energy, and far softer ones the atoms' motion, so that Huang–Rhys factor can't be trusted. The electron is taken from its band's edge, though by this method it first traps itself in this crystal, by perhaps 0.95 eV, which would lower the zero-phonon line by as much. In our tests in GaN, this method's emission peaks were 0.15 to 0.9 eV too low.", "At a charge of −2, but for the move of the conduction-band bottom to HSE06's, electrons are bound hardly more deeply than in the perfect crystal, if at all, and may lie on the host. So that charge isn't counted. Whether a charge more negative than 0 is stable isn't known, since that turns on an energy that this method can't give.", "These numbers aren't settled, and are only for information. With the Fermi level at the valence-band top, the formation energy came out at 6.39 eV at a charge of −1 and 10.58 eV at −2. Counted from the valence-band top, the runs put the level (0/−2) at 4.52 eV.", "No growth is in equilibrium with so unstable a crystal. Its own atoms' chemical potentials are on average 0.10 eV higher than those that are used, and one element's may be many times that, which would shift the formation energies, but not the levels.", "Only the nearest neighbours are listed, so longer bonds may be left out. HSE06 often makes so wide a gap too narrow, by a few tenths of an eV or, in the widest, by over 2 eV, so levels may lie further from one edge or both than is given, and one just inside the true gap may be missed. The edges' error also passes into the formation energies of charged states, and of those with a shallow or localised carrier."], "on_the_method": {"known_error": "This sort of defect wasn't checked systematically, but donors' levels deeper than 0.1 eV were 0.4 eV from measured ones on average, and anion vacancies' 0.6 eV; formation energies were 0.5 eV off for Schottky and Frenkel pairs, nearly all in halides, and a like calculation of neutral oxygen vacancies was 0.8 eV off."}}, "run_times": {"this_property": ["Our DFT code, r²SCAN single point, 2 runs (42 atoms): 6 s (24 k-points) and 17 s (96 k-points) on 16 vCPUs (Intel Xeon).", "Our DFT code, r²SCAN single point with band energies, 3 runs (42 atoms): from 13 s (60 k-points, bands at 4 k-points) to 24 s (24 k-points, bands at 91 k-points) on 16 vCPUs (Intel Xeon), summing to 52 s.", "Our DFT code, HSE06 single point with band energies (42 atoms, 18 k-points, bands at 3 k-points): 8.4 min on 16 vCPUs (Intel Xeon).", "Our DFT code, r²SCAN DFPT Γ-point phonons, permittivity and Born charges with their ground state (42 atoms, 24 k-points, 128-point k-mesh for the field's response in a reduced basis): 55 min on 16 vCPUs (Intel Xeon).", "pydefect, finite-size charge corrections, 15 runs: 2 to 4 s each on 4 vCPUs, summing to 37 s.", "Its runs, timed or not, include those on the perfect crystal, and any on an element, but not those behind its hull of competing phases."]}}